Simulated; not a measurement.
{"formula": "Na2LiBO3", "space_group": "C2", "property": "band gap", "method": {"name": "HSE06, without phonons or spin–orbit coupling, but for the values that name the coupling", "program": "dft", "known_error": "In our tests on crystals other than halides to which it gave 4 to 6 eV, HSE06 missed 14 measured band gaps by 0.4 eV on average, nearly always too narrow, and 28 edges of absorption by as much, either way."}, "notes": ["Coordinates of k are in the reciprocal axes of the conventional cell."], "structure": {"cell": {"a": 8.465, "b": 5.625, "c": 6.341, "beta": 100.49}, "sites": [["Na", "2a", 0, 0, 0], ["Na", "2b", 0, 0.1948, 0.5], ["Na", "4c", 0.17, 0.7189, 0.6656], ["Li", "4c", 0.1405, 0.4003, 0.9487], ["B", "4c", 0.1604, 0.6569, 0.2383], ["O", "4c", 0.0471, 0.4798, 0.2411], ["O", "4c", 0.1488, 0.8768, 0.3287], ["O", "4c", 0.2152, 0.1046, 0.8713]], "relaxed_in": "r²SCAN", "starting_structure": "a calculated one from the Open Quantum Materials Database"}, "values": {"band_gap_eV": 5.44, "gap_type": "indirect", "valence_top_at": "zone-boundary point k = (1, 0, 0)", "conduction_bottom_at": "Γ", "least_direct_gap_eV": 5.53, "least_direct_gap_at": "Γ", "band_gap_with_spin_orbit_eV": 5.44}, "ground_state": {"method": "r²SCAN", "program": "dft", "energy_above_hull_meV_per_atom": 30, "band_gap_eV": 4.38, "magnetic_order": "none"}, "notes_on_the_results": {"notes": ["Spin–orbit coupling doesn't change the gap in r²SCAN on this structure, and so is taken not to change HSE06's."]}, "run_times": {"this_property": ["HSE06 single point with band energies (14 atoms, 36 k-points, bands at 3 k-points): 6 s on 16 vCPUs (AMD EPYC).", "r²SCAN+SOC single point with band energies (14 atoms, 64 k-points, with a search for the band edges over many further k-points): 43 s on 16 vCPUs (Intel Xeon).", "Together these used 13 vCPU-minutes.", "Of these, the runs added for a study of the band edges with spin–orbit coupling (methods run: r²SCAN+SOC) used 11 vCPU-minutes.", "A calculation may also rest on runs that weren't added for it."]}}